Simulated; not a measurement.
{"material": "amorphous SiO₂/largely crystalline HfO₂ with an oxide layer of 75% Ho and 25% Gd", "family": "dipole layers between amorphous silica and largely crystalline hafnia", "design": {"dopant": "Ho", "codopant": "Gd", "share": 25}, "added_cations_1e14_per_cm2": {"Gd": 1.81, "Ho": 5.44}, "method": "Learned potentials made this structure. NEP89 quenched the two films, and PET-MAD relaxed them, and then, with every mass set to 25 u, melted the middle of the stack at 5000 K, held it at 3200 K for 4.5 ps, cooled it to 1400 K in 9 ps and then to 100 K, and relaxed it. r²SCAN in VASP at 420 eV (PAW, Γ point, dipole correction) then relaxed it for up to 12 steps, towards 0.12 eV/Å. Atoms tagged 0 stayed where the potentials put them, and those tagged 2 moved as one body. A threshold shift is the vacuum step of a blank, which is the same stack with a layer of HfO₂, less this stack's. The learned potential is poor for open 4f shells, so it melted Y in place of Gd, and only the DFT relaxation tells the two apart. There Gd is trivalent, with its 4f electrons held in the core, so their levels are left out of the gap. The learned potential is poor for open 4f shells, so it melted Y in place of Ho, and only the DFT relaxation tells the two apart. There Ho is trivalent, with its 4f electrons held in the core, so their levels are left out of the gap. Our DFT code has no PAW file of Eu, Gd or Yb with 4f in the core, so VASP calculated these cells. The undoped ones are our DFT code's.", "check_against_measurements": "This method missed its check: for six elements, differences between mean shifts were 0.32 V off, where 0.25 was allowed and predicting no change gives 0.44. That supports a large change's direction, and not its size. The other quantities are unchecked. Measured with Gd alone, in other stacks: about −0.35 V from a cap of unknown dose, though +0.11 V without the gate's silicon overlayer (Caraveo-Frescas et al., Applied Physics Letters, 2012). No measured shift was compared for Ho.", "limits": "There is no silicon channel, gate metal or fixed charge, and the layer was put at the interface by hand. The potentials have no explicit long-range electrostatics. PET-MAD's energies favour large dipoles more than r²SCAN's do, so it probably exaggerates differences between layers. The slab's free faces can set its gap. The melt's height is fixed by an assumed volume for each oxide, which the added thickness mostly repeats.", "note": "This is one small glass. Its step scatters from glass to glass by 0.6 to 1.2 V, depending on the layer, so only the mean of many is a prediction. A state's shares are of its weight inside VASP's PAW spheres, and another division would give other shares.", "caution": "Some of these results are doubtful; see the notes after them.", "zero_of_the_shifts": "The blank only adds HfO₂ to HfO₂, which should shift nothing, yet its vacuum step lies 0.26 ± 0.05 V from that of the stack with no layer, for an unknown cause. So the zero of these shifts is unsure by about that much, and those from the blank were mostly more negative than the measured ones. This layer's mean shift is negative from the blank and positive from the stack with no layer, so the calculation doesn't show which way it moves a threshold.", "threshold_shift_of_all_cells_V": {"mean": -0.245, "standard_error": 0.076, "cells": 127, "mean_from_the_stack_with_no_layer": 0.015}, "r2SCAN": {"vacuum_step_hafnia_less_silica_eV": 0.516, "slab_gap_eV": 3.31, "highest_filled_state_shares": {"O": 0.94, "Si": 0.0, "Hf": 0.06, "Ho": 0.0, "Gd": 0.0}, "lowest_empty_state_shares": {"O": 0.45, "Si": 0.25, "Hf": 0.0, "Ho": 0.01, "Gd": 0.29}, "threshold_shift_V": -2.345, "largest_force_left_eV_per_angstrom": 0.242, "dopants": {"Gd": {"effective_coordination_number": 3.99, "oxygen_bond_angstrom": 2.221, "share_of_its_oxygens_on_Si": 0.88, "share_of_its_oxygens_on_Hf": 0.0}, "Ho": {"effective_coordination_number": 5.19, "oxygen_bond_angstrom": 2.252, "share_of_its_oxygens_on_Si": 0.24, "share_of_its_oxygens_on_Hf": 0.72}}, "Si_O_Si_bridges": 43, "oxygens_on_one_Si": 10, "O_O_bonds": 0}, "structure_from_the_learned_potentials": {"cell_angstrom": [10.5, 10.5, 29.0], "elements": "O O Si O O Si O O O O Si Si O Si O O Si Si Si O Si O O O Si Si O O O O Si Si O O O O Si O O O O O Si O Si Si O Si O O O O Si O O O O O O O O Si O Si Si Si O O Si O O O O O Hf O O O O O O Hf Hf Hf Hf O Hf Hf O O O O O O O Hf O Hf O O O O O O Hf O Hf Hf O O Hf O Hf O O O O O Hf Hf Hf O O Hf O O O Hf O O O Hf Hf O O Hf O O O O Hf Hf O O Ho Gd Gd O Ho O O O O Ho O O Ho O O O Ho Ho O O", "tags": "10011100110111100111001010010100011010000001010000110001011001111111010121122121211112211111222221211221122211222122111111112222111221221211222211111111111111111111", "positions_angstrom": [[10.438, 5.411, 11.237], [4.109, 6.675, 7.351], [1.584, 4.051, 7.874], [0.023, 7.257, 12.779], [6.881, 4.115, 10.994], [0.189, 4.055, 10.354], [2.352, 7.379, 5.598], [8.678, 5.124, 7.491], [2.607, 1.519, 10.128], [9.236, 3.71, 9.642], [1.629, 8.667, 6.319], [7.04, 3.197, 12.388], [1.915, 7.407, 15.407], [1.449, 8.517, 9.532], [2.34, 10.306, 14.817], [1.655, 8.47, 7.945], [7.398, 9.168, 8.407], [2.042, 1.306, 14.291], [9.5, 9.957, 10.553], [4.148, 4.841, 13.947], [3.836, 0.393, 6.176], [2.869, 3.189, 7.406], [1.004, 2.041, 15.259], [0.127, 3.354, 7.71], [3.974, 5.896, 12.667], [7.943, 5.652, 6.127], [7.91, 9.407, 5.307], [10.386, 8.757, 9.938], [6.96, 10.434, 7.487], [2.596, 9.586, 9.877], [5.672, 6.67, 7.771], [6.789, 10.482, 5.866], [5.194, 10.15, 5.626], [4.924, 10.429, 10.173], [3.403, 2.261, 14.259], [5.534, 3.272, 6.533], [1.068, 6.538, 11.788], [0.074, 8.82, 5.831], [6.182, 8.06, 8.467], [6.534, 6.389, 6.44], [7.602, 4.289, 5.255], [2.514, 9.981, 5.924], [3.943, 3.288, 6.177], [5.562, 2.901, 12.946], [9.007, 8.393, 6.033], [7.869, 0.282, 12.879], [3.984, 0.674, 7.782], [2.973, 6.073, 6.345], [8.116, 2.613, 7.158], [3.692, 1.853, 5.422], [0.667, 2.946, 11.385], [1.499, 4.393, 9.456], [9.042, 3.619, 8.006], [3.614, 4.779, 5.523], [7.008, 1.477, 5.222], [6.817, 6.745, 10.945], [8.846, 6.849, 5.48], [2.348, 5.914, 12.538], [7.7, 1.737, 12.095], [8.65, 8.45, 7.632], [5.913, 5.393, 8.739], [3.576, 0.355, 9.416], [0.04, 0.703, 10.415], [1.312, 1.473, 11.17], [4.675, 3.239, 14.261], [6.026, 5.39, 10.427], [7.856, 4.21, 13.387], [4.586, 5.392, 11.211], [7.038, 2.917, 5.992], [7.984, 9.719, 9.823], [1.665, 5.462, 7.096], [8.406, 0.546, 14.334], [0.536, 6.015, 23.772], [9.565, 4.476, 18.534], [2.712, 4.153, 19.563], [8.177, 7.756, 21.763], [5.456, 0.761, 21.958], [8.777, 2.599, 16.3], [8.221, 2.505, 23.717], [9.283, 2.519, 20.216], [0.531, 2.515, 23.777], [2.534, 9.104, 16.349], [2.698, 7.686, 19.604], [0.153, 6.019, 17.952], [5.468, 6.038, 18.389], [0.529, 9.518, 23.778], [6.929, 4.256, 23.344], [7.745, 7.996, 19.724], [9.255, 9.6, 20.149], [6.972, 0.966, 17.703], [4.184, 6.055, 20.127], [4.042, 4.424, 18.034], [8.177, 4.254, 21.759], [8.221, 9.501, 23.723], [5.456, 4.261, 21.954], [1.679, 7.766, 23.349], [0.206, 0.763, 21.961], [2.821, 0.625, 19.492], [2.927, 7.772, 21.762], [4.017, 2.538, 20.098], [9.364, 7.566, 18.666], [8.177, 0.753, 21.765], [5.456, 7.764, 21.956], [9.566, 0.756, 18.144], [5.716, 9.784, 17.857], [0.204, 7.766, 21.962], [4.341, 2.512, 22.244], [6.927, 7.756, 23.347], [4.281, 0.733, 18.061], [6.8, 4.437, 17.907], [1.677, 0.766, 23.352], [8.226, 6.0, 23.718], [9.592, 2.51, 22.246], [1.769, 10.492, 17.715], [5.78, 2.509, 23.772], [2.972, 9.517, 23.722], [1.503, 5.894, 19.677], [1.7, 2.473, 19.076], [7.962, 4.117, 19.653], [0.072, 9.424, 18.509], [8.486, 0.464, 16.304], [9.945, 9.435, 16.367], [1.306, 7.88, 17.906], [8.095, 0.93, 19.631], [2.928, 4.264, 21.758], [2.977, 6.016, 23.713], [2.974, 2.519, 23.72], [9.594, 6.01, 22.245], [9.591, 5.967, 16.173], [4.029, 9.38, 19.938], [4.502, 9.089, 16.267], [9.59, 9.513, 22.249], [6.926, 0.756, 23.349], [6.316, 7.837, 18.277], [5.784, 6.01, 23.768], [4.344, 6.013, 22.24], [7.138, 6.017, 19.904], [0.206, 4.261, 21.96], [1.493, 9.466, 19.979], [3.673, 7.142, 17.882], [1.682, 4.263, 23.347], [4.34, 9.513, 22.247], [5.779, 9.509, 23.775], [2.927, 0.77, 21.765], [6.066, 7.972, 15.037], [5.594, 8.755, 11.336], [8.463, 6.143, 12.413], [7.091, 9.451, 16.284], [0.367, 2.646, 17.252], [1.745, 7.229, 10.472], [1.656, 1.023, 12.672], [6.778, 2.516, 19.747], [6.555, 9.808, 12.855], [5.377, 2.617, 18.031], [4.687, 7.334, 12.978], [5.531, 6.186, 16.202], [7.762, 4.426, 15.881], [6.786, 9.814, 19.674], [5.541, 3.244, 15.614], [7.99, 7.177, 14.147], [10.099, 7.716, 15.019], [3.211, 5.734, 16.2], [9.037, 9.909, 12.087], [1.507, 4.68, 17.19]]}, "structure_after_r2SCAN": {"cell_angstrom": [10.5, 10.5, 29.0], "elements": "O O Si O O Si O O O O Si Si O Si O O Si Si Si O Si O O O Si Si O O O O Si Si O O O O Si O O O O O Si O Si Si O Si O O O O Si O O O O O O O O Si O Si Si Si O O Si O O O O O Hf O O O O O O Hf Hf Hf Hf O Hf Hf O O O O O O O Hf O Hf O O O O O O Hf O Hf Hf O O Hf O Hf O O O O O Hf Hf Hf O O Hf O O O Hf O O O Hf Hf O O Hf O O O O Hf Hf O O Ho Gd Gd O Ho O O O O Ho O O Ho O O O Ho Ho O O", "tags": "10011100110111100111001010010100011010000001010000110001011001111111010121122121211112211111222221211221122211222122111111112222111221221211222211111111111111111111", "positions_angstrom": [[10.466, 5.41, 11.179], [4.109, 6.675, 7.351], [1.584, 4.051, 7.874], [0.054, 7.337, 12.619], [6.859, 4.087, 10.841], [0.201, 4.041, 10.339], [2.352, 7.379, 5.598], [8.678, 5.124, 7.491], [2.59, 1.532, 10.019], [9.242, 3.711, 9.634], [1.629, 8.667, 6.319], [7.049, 3.133, 12.19], [1.977, 7.352, 15.134], [1.508, 8.52, 9.534], [2.38, 10.211, 14.586], [1.655, 8.47, 7.945], [7.398, 9.168, 8.407], [2.087, 1.227, 14.145], [9.542, 9.961, 10.505], [4.158, 4.73, 13.79], [3.836, 0.393, 6.176], [2.869, 3.189, 7.406], [1.031, 1.99, 15.067], [0.127, 3.354, 7.71], [3.949, 5.833, 12.581], [7.943, 5.652, 6.127], [7.91, 9.407, 5.307], [10.451, 8.755, 9.937], [6.96, 10.434, 7.487], [2.689, 9.559, 9.869], [5.672, 6.67, 7.771], [6.789, 10.482, 5.866], [5.194, 10.15, 5.626], [4.978, 10.525, 10.147], [3.458, 2.163, 14.116], [5.534, 3.272, 6.533], [1.096, 6.532, 11.714], [0.074, 8.82, 5.831], [6.182, 8.06, 8.467], [6.534, 6.389, 6.44], [7.602, 4.289, 5.255], [2.514, 9.981, 5.924], [3.943, 3.288, 6.177], [5.574, 2.807, 12.746], [9.007, 8.393, 6.033], [7.856, 0.316, 12.698], [3.984, 0.674, 7.782], [2.973, 6.073, 6.345], [8.116, 2.613, 7.158], [3.692, 1.853, 5.422], [0.664, 2.92, 11.353], [1.519, 4.379, 9.448], [9.042, 3.619, 8.006], [3.614, 4.779, 5.523], [7.008, 1.477, 5.222], [6.755, 6.744, 10.904], [8.846, 6.849, 5.48], [2.326, 5.838, 12.472], [7.674, 1.686, 11.773], [8.65, 8.45, 7.632], [5.913, 5.393, 8.739], [3.611, 0.38, 9.407], [0.055, 0.716, 10.272], [1.312, 1.46, 11.073], [4.726, 3.141, 14.087], [5.998, 5.378, 10.392], [7.877, 4.134, 13.192], [4.539, 5.346, 11.119], [7.038, 2.917, 5.992], [8.037, 9.72, 9.785], [1.665, 5.462, 7.096], [8.309, 0.815, 14.113], [0.636, 6.09, 23.356], [9.648, 4.571, 18.233], [2.78, 4.197, 19.171], [8.277, 7.831, 21.348], [5.556, 0.836, 21.543], [8.841, 2.681, 16.084], [8.321, 2.579, 23.302], [9.372, 2.581, 19.797], [0.631, 2.59, 23.362], [2.653, 9.01, 16.111], [2.77, 7.745, 19.248], [0.256, 6.062, 17.647], [5.553, 6.096, 18.041], [0.629, 9.592, 23.363], [7.029, 4.33, 22.929], [7.819, 8.044, 19.334], [9.331, 9.651, 19.754], [7.046, 1.033, 17.4], [4.262, 6.143, 19.727], [4.135, 4.492, 17.68], [8.277, 4.328, 21.344], [8.321, 9.576, 23.308], [5.556, 4.335, 21.539], [1.779, 7.841, 22.934], [0.306, 0.838, 21.546], [2.89, 0.68, 19.102], [3.026, 7.847, 21.347], [4.109, 2.638, 19.695], [9.45, 7.598, 18.304], [8.276, 0.827, 21.35], [5.556, 7.838, 21.541], [9.674, 0.806, 17.807], [5.766, 9.867, 17.572], [0.304, 7.84, 21.547], [4.441, 2.586, 21.828], [7.027, 7.831, 22.932], [4.363, 0.824, 17.71], [6.874, 4.497, 17.583], [1.777, 0.84, 22.937], [8.326, 6.075, 23.302], [9.692, 2.585, 21.831], [1.89, 10.468, 17.376], [5.88, 2.584, 23.356], [3.072, 9.592, 23.307], [1.587, 5.962, 19.338], [1.78, 2.489, 18.747], [8.027, 4.174, 19.296], [0.152, 9.478, 18.164], [8.546, 0.522, 16.035], [9.981, 9.477, 16.048], [1.358, 7.919, 17.571], [8.174, 0.998, 19.271], [3.027, 4.338, 21.343], [3.077, 6.09, 23.298], [3.074, 2.593, 23.305], [9.694, 6.084, 21.83], [9.729, 5.936, 15.855], [4.135, 9.418, 19.459], [4.607, 9.138, 15.964], [9.69, 9.587, 21.834], [7.026, 0.83, 22.934], [6.375, 7.894, 17.893], [5.883, 6.084, 23.353], [4.444, 6.087, 21.825], [7.196, 6.09, 19.521], [0.306, 4.335, 21.545], [1.575, 9.52, 19.633], [3.704, 7.206, 17.487], [1.782, 4.338, 22.932], [4.44, 9.588, 21.832], [5.879, 9.583, 23.36], [3.027, 0.844, 21.35], [6.165, 7.992, 14.893], [5.468, 8.749, 11.309], [8.46, 6.132, 12.29], [7.186, 9.514, 16.016], [0.384, 2.713, 17.008], [1.821, 7.197, 10.408], [1.702, 0.957, 12.527], [6.862, 2.574, 19.421], [6.594, 9.768, 12.73], [5.462, 2.677, 17.727], [4.641, 7.27, 12.91], [5.594, 6.175, 15.896], [7.863, 4.462, 15.622], [6.876, 9.86, 19.326], [5.644, 3.196, 15.391], [8.06, 7.191, 14.008], [10.195, 7.736, 14.803], [3.282, 5.705, 15.917], [9.1, 9.943, 12.04], [1.619, 4.676, 16.973]]}, "notes_on_the_results": {"known_limit": "Where our DFT code holds a lanthanide's 4f shell in the core, it uses pslibrary's PAW files with an added f projector. That projector was set by agreement with VASP, so a repeat in VASP isn't wholly independent. "}, "run_times": ["melt and quench of 2 cells with the learned potential PET-MAD, 64 runs (164 atoms): 2,476 to 5,236 s each on 4 vCPUs (AMD EPYC, Intel Xeon).", "r²SCAN relaxation in VASP, 128 runs (164 atoms): 1,748 to 6,874 s each on 16 vCPUs (AMD EPYC, Intel Xeon).", "HSE06 single point in VASP, 4 runs (164 atoms): 1,313 to 2,103 s each on 16 vCPUs (AMD EPYC, Intel Xeon)."]}